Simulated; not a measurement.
{"material": "amorphous Lu₀.₇Zr₀.₃O₁.₆₅ on 4H-SiC", "family": "amorphous insulators on GaN and silicon carbide", "design": {"channel": "4H-SiC", "host": "Lu", "guest": "Zr", "share": 0.3, "nitrogen": 0}, "what": "one periodic stack of amorphous Lu₀.₇Zr₀.₃O₁.₆₅ and 4H-SiC(0001), with two interfaces", "formula": "Lu24Zr10C120H24O68Si120", "method": "Quenched from the melt with the learned potential PET-MAD, and partly relaxed in r²SCAN with the channel's inner planes held. The barriers use this stack's line-up, HSE06 edges for the channel, and dielectric-dependent PBE0 edges for the vibrating glass. The channel is two mirrored halves, whose backs are capped with hydrogen and face each other across a gap.", "check_against_measurements": {"summary": "Barriers for holes were compared with 18 photoemission values from three groups, mostly of simple oxides on GaN. A change of insulator within one group's values was 0.63 eV off, against 1.03 eV for predicting no change, but among the metal oxides alone it was hardly better than predicting no change. Barriers for electrons failed the same check (1.6 eV off, no better than no change), and oxynitrides, the interface's own dipole and the other properties are unchecked.", "properties": {"barrier for holes": {"bar": "missed, with an error in a change of 0.63 eV, where 0.5 was allowed and predicting no change gives 1.03", "least_change_taken_as_resolved": "0.65 eV"}}, "failed": {"barrier for electrons": "an error in a change of 1.63 eV, against a bar of 0.50 and 1.60 for predicting no change"}}, "known_limit": "Against 12 measured cases on GaN and SiC, ten of this method's conduction edges were within about 0.8 eV, as often high as low. MgO's was about 3 eV too low, and that of an oxide of Al and Ti 1.5 eV too high. So a change in the barrier for electrons between insulators was no better than predicting none.", "caveats": ["By our own rule, a cell is partly crystallised if its cations' strongest Bragg peak is over half a perfect crystal's. Glassy ones have 0.15 to 0.4 of it, and some lie between.", "The hybrid's gaps of these glasses can miss those of real films by about 2 eV either way. Silica's is 9.9 eV against a measured 8.9 (Afanas'ev and Stesmans, 2000), and MgO's barriers on GaN are 2.3 eV for holes and 0.1 for electrons, against a measured 1.2 and 2.8 (Supardan and colleagues, 2019)."], "quench_ps": 13.8, "partly_crystallised": false, "strongest_bragg_peak_of_the_cations": 0.436, "barriers_ev": {"electrons": 1.039, "holes": 1.646}, "r2scan_gap_at_one_k_point_ev": 0.814, "largest_force_left_ev_angstrom": 0.126, "structure_from_learned_potential": {"lattice_angstrom": [[9.228, 5.328, 0.0], [-9.228, 5.328, 0.0], [0.0, 0.0, 44.211]], "sites_fractional": [["Si", 0.9984, 0.4988, 0.6226], ["Si", 0.1633, 0.8307, 0.6187], ["Si", 0.0032, 0.0038, 0.6186], ["Si", 0.167, 0.3361, 0.6214], ["Si", 0.3324, 0.6676, 0.6203], ["Si", 0.3331, 0.1658, 0.6207], ["Si", 0.4975, 0.4957, 0.6203], ["Si", 0.6622, 0.8321, 0.6191], ["Si", 0.4939, 0.9953, 0.6193], ["Si", 0.6612, 0.3263, 0.6207], ["Si", 0.8304, 0.6655, 0.6112], ["Si", 0.8324, 0.1652, 0.6211], ["C", 0.1634, 0.6635, 0.606], ["C", 0.3294, 0.9988, 0.6052], ["C", 0.1689, 0.1702, 0.6058], ["C", 0.334, 0.5008, 0.6063], ["C", 0.4969, 0.8317, 0.6048], ["C", 0.4993, 0.3315, 0.6058], ["C", 0.6627, 0.6638, 0.6053], ["C", 0.833, 0.9995, 0.6058], ["C", 0.6651, 0.1636, 0.6062], ["C", 0.8305, 0.4969, 0.6069], ["C", 0.9977, 0.8332, 0.6047], ["C", 0.9985, 0.3332, 0.6068], ["Si", 0.1664, 0.6656, 0.5632], ["Si", 0.333, 0.0001, 0.5628], ["Si", 0.1674, 0.1682, 0.5631], ["Si", 0.333, 0.4998, 0.5633], ["Si", 0.4991, 0.8332, 0.5627], ["Si", 0.4993, 0.3324, 0.5631], ["Si", 0.6651, 0.6659, 0.5619], ["Si", 0.8333, 0.0009, 0.563], ["Si", 0.6663, 0.1659, 0.5632], ["Si", 0.833, 0.4984, 0.5626], ["Si", 0.0003, 0.834, 0.5616], ["Si", 0.0001, 0.3334, 0.5637], ["C", 0.1667, 0.5, 0.5488], ["C", 0.3333, 0.8333, 0.5488], ["C", 0.1667, 1.0, 0.5488], ["C", 0.3333, 0.3333, 0.5488], ["C", 0.5, 0.6667, 0.5488], ["C", 0.5, 0.1667, 0.5488], ["C", 0.6667, 0.5, 0.5488], ["C", 0.8333, 0.8333, 0.5488], ["C", 0.6667, 1.0, 0.5488], ["C", 0.8333, 0.3333, 0.5488], ["C", 0.0, 0.6667, 0.5488], ["C", 0.0, 0.1667, 0.5488], ["Si", 0.1667, 0.5, 0.506], ["Si", 0.3333, 0.8333, 0.506], ["Si", 0.1667, 1.0, 0.506], ["Si", 0.3333, 0.3333, 0.506], ["Si", 0.5, 0.6667, 0.506], ["Si", 0.5, 0.1667, 0.506], ["Si", 0.6667, 0.5, 0.506], ["Si", 0.8333, 0.8333, 0.506], ["Si", 0.6667, 1.0, 0.506], ["Si", 0.8333, 0.3333, 0.506], ["Si", 0.0, 0.6667, 0.506], ["Si", 0.0, 0.1667, 0.506], ["C", 0.1667, 0.6667, 0.4917], ["C", 0.3333, 0.0, 0.4917], ["C", 0.1667, 0.1667, 0.4917], ["C", 0.3333, 0.5, 0.4917], ["C", 0.5, 0.8333, 0.4917], ["C", 0.5, 0.3333, 0.4917], ["C", 0.6667, 0.6667, 0.4917], ["C", 0.8333, 0.0, 0.4917], ["C", 0.6667, 0.1667, 0.4917], ["C", 0.8333, 0.5, 0.4917], ["C", 0.0, 0.8333, 0.4917], ["C", 0.0, 0.3333, 0.4917], ["Si", 0.1667, 0.6667, 0.449], ["Si", 0.3333, 0.0, 0.449], ["Si", 0.1667, 0.1667, 0.449], ["Si", 0.3333, 0.5, 0.449], ["Si", 0.5, 0.8333, 0.449], ["Si", 0.5, 0.3333, 0.449], ["Si", 0.6667, 0.6667, 0.449], ["Si", 0.8333, 0.0, 0.449], ["Si", 0.6667, 0.1667, 0.449], ["Si", 0.8333, 0.5, 0.449], ["Si", 0.0, 0.8333, 0.449], ["Si", 0.0, 0.3333, 0.449], ["C", 1.0, 0.5, 0.4349], ["C", 0.1667, 0.8333, 0.4349], ["C", 0.0, 0.0, 0.4349], ["C", 0.1667, 0.3333, 0.4349], ["C", 0.3333, 0.6667, 0.4349], ["C", 0.3333, 0.1667, 0.4349], ["C", 0.5, 0.5, 0.4349], ["C", 0.6667, 0.8333, 0.4349], ["C", 0.5, 1.0, 0.4349], ["C", 0.6667, 0.3333, 0.4349], ["C", 0.8333, 0.6667, 0.4349], ["C", 0.8333, 0.1667, 0.4349], ["Si", 1.0, 0.5, 0.392], ["Si", 0.1667, 0.8333, 0.392], ["Si", 0.0, 0.0, 0.392], ["Si", 0.1667, 0.3333, 0.392], ["Si", 0.3333, 0.6667, 0.392], ["Si", 0.3333, 0.1667, 0.392], ["Si", 0.5, 0.5, 0.392], ["Si", 0.6667, 0.8333, 0.392], ["Si", 0.5, 1.0, 0.392], ["Si", 0.6667, 0.3333, 0.392], ["Si", 0.8333, 0.6667, 0.392], ["Si", 0.8333, 0.1667, 0.392], ["C", 0.1667, 0.6667, 0.3778], ["C", 0.3333, 0.0, 0.3778], ["C", 0.1667, 0.1667, 0.3778], ["C", 0.3333, 0.5, 0.3778], ["C", 0.5, 0.8333, 0.3778], ["C", 0.5, 0.3333, 0.3778], ["C", 0.6667, 0.6667, 0.3778], ["C", 0.8333, 0.0, 0.3778], ["C", 0.6667, 0.1667, 0.3778], ["C", 0.8333, 0.5, 0.3778], ["C", 0.0, 0.8333, 0.3778], ["C", 0.0, 0.3333, 0.3778], ["H", 0.1667, 0.6667, 0.3536], ["H", 0.3333, 0.0, 0.3536], ["H", 0.1667, 0.1667, 0.3536], ["H", 0.3333, 0.5, 0.3536], ["H", 0.5, 0.8333, 0.3536], ["H", 0.5, 0.3333, 0.3536], ["H", 0.6667, 0.6667, 0.3536], ["H", 0.8333, 0.0, 0.3536], ["H", 0.6667, 0.1667, 0.3536], ["H", 0.8333, 0.5, 0.3536], ["H", 0.0, 0.8333, 0.3536], ["H", 0.0, 0.3333, 0.3536], ["Si", 0.0003, 0.5041, 0.9998], ["Si", 0.1678, 0.8368, 0.9995], ["Si", 0.0043, 0.0044, 0.9998], ["Si", 0.168, 0.3372, 0.9971], ["Si", 0.3325, 0.6686, 0.997], ["Si", 0.3371, 0.1767, 0.0013], ["Si", 0.5066, 0.5093, 0.0001], ["Si", 0.6661, 0.8375, 0.999], ["Si", 0.4978, 0.0028, 0.999], ["Si", 0.6695, 0.3377, 0.9984], ["Si", 0.8339, 0.6701, 0.0015], ["Si", 0.8296, 0.166, 0.9989], ["C", 0.1677, 0.6697, 0.0135], ["C", 0.3334, 0.0046, 0.0136], ["C", 0.1673, 0.172, 0.0137], ["C", 0.3335, 0.5029, 0.0127], ["C", 0.4987, 0.8356, 0.0126], ["C", 0.505, 0.3401, 0.0144], ["C", 0.6701, 0.6747, 0.0148], ["C", 0.8347, 0.0026, 0.0133], ["C", 0.6652, 0.1681, 0.0133], ["C", 0.8344, 0.5031, 0.0142], ["C", 0.0022, 0.837, 0.0142], ["C", 0.9994, 0.3346, 0.0123], ["Si", 0.167, 0.6671, 0.0565], ["Si", 0.3335, 0.0006, 0.0568], ["Si", 0.1665, 0.168, 0.0567], ["Si", 0.3328, 0.5003, 0.056], ["Si", 0.4996, 0.8333, 0.0562], ["Si", 0.5013, 0.3346, 0.0569], ["Si", 0.6671, 0.6683, 0.0572], ["Si", 0.8335, 0.0004, 0.0566], ["Si", 0.6663, 0.1668, 0.0565], ["Si", 0.8334, 0.5002, 0.0569], ["Si", 0.0006, 0.834, 0.057], ["Si", 0.0001, 0.3334, 0.0561], ["C", 0.1667, 0.5, 0.0711], ["C", 0.3333, 0.8333, 0.0711], ["C", 0.1667, 1.0, 0.0711], ["C", 0.3333, 0.3333, 0.0711], ["C", 0.5, 0.6667, 0.0711], ["C", 0.5, 0.1667, 0.0711], ["C", 0.6667, 0.5, 0.0711], ["C", 0.8333, 0.8333, 0.0711], ["C", 0.6667, 1.0, 0.0711], ["C", 0.8333, 0.3333, 0.0711], ["C", 0.0, 0.6667, 0.0711], ["C", 0.0, 0.1667, 0.0711], ["Si", 0.1667, 0.5, 0.1139], ["Si", 0.3333, 0.8333, 0.1139], ["Si", 0.1667, 1.0, 0.1139], ["Si", 0.3333, 0.3333, 0.1139], ["Si", 0.5, 0.6667, 0.1139], ["Si", 0.5, 0.1667, 0.1139], ["Si", 0.6667, 0.5, 0.1139], ["Si", 0.8333, 0.8333, 0.1139], ["Si", 0.6667, 1.0, 0.1139], ["Si", 0.8333, 0.3333, 0.1139], ["Si", 0.0, 0.6667, 0.1139], ["Si", 0.0, 0.1667, 0.1139], ["C", 0.1667, 0.6667, 0.1282], ["C", 0.3333, 0.0, 0.1282], ["C", 0.1667, 0.1667, 0.1282], ["C", 0.3333, 0.5, 0.1282], ["C", 0.5, 0.8333, 0.1282], ["C", 0.5, 0.3333, 0.1282], ["C", 0.6667, 0.6667, 0.1282], ["C", 0.8333, 0.0, 0.1282], ["C", 0.6667, 0.1667, 0.1282], ["C", 0.8333, 0.5, 0.1282], ["C", 0.0, 0.8333, 0.1282], ["C", 0.0, 0.3333, 0.1282], ["Si", 0.1667, 0.6667, 0.1709], ["Si", 0.3333, 0.0, 0.1709], ["Si", 0.1667, 0.1667, 0.1709], ["Si", 0.3333, 0.5, 0.1709], ["Si", 0.5, 0.8333, 0.1709], ["Si", 0.5, 0.3333, 0.1709], ["Si", 0.6667, 0.6667, 0.1709], ["Si", 0.8333, 0.0, 0.1709], ["Si", 0.6667, 0.1667, 0.1709], ["Si", 0.8333, 0.5, 0.1709], ["Si", 0.0, 0.8333, 0.1709], ["Si", 0.0, 0.3333, 0.1709], ["C", 1.0, 0.5, 0.185], ["C", 0.1667, 0.8333, 0.185], ["C", 0.0, 0.0, 0.185], ["C", 0.1667, 0.3333, 0.185], ["C", 0.3333, 0.6667, 0.185], ["C", 0.3333, 0.1667, 0.185], ["C", 0.5, 0.5, 0.185], ["C", 0.6667, 0.8333, 0.185], ["C", 0.5, 1.0, 0.185], ["C", 0.6667, 0.3333, 0.185], ["C", 0.8333, 0.6667, 0.185], ["C", 0.8333, 0.1667, 0.185], ["Si", 1.0, 0.5, 0.2278], ["Si", 0.1667, 0.8333, 0.2278], ["Si", 0.0, 0.0, 0.2278], ["Si", 0.1667, 0.3333, 0.2278], ["Si", 0.3333, 0.6667, 0.2278], ["Si", 0.3333, 0.1667, 0.2278], ["Si", 0.5, 0.5, 0.2278], ["Si", 0.6667, 0.8333, 0.2278], ["Si", 0.5, 1.0, 0.2278], ["Si", 0.6667, 0.3333, 0.2278], ["Si", 0.8333, 0.6667, 0.2278], ["Si", 0.8333, 0.1667, 0.2278], ["C", 0.1667, 0.6667, 0.2421], ["C", 0.3333, 0.0, 0.2421], ["C", 0.1667, 0.1667, 0.2421], ["C", 0.3333, 0.5, 0.2421], ["C", 0.5, 0.8333, 0.2421], ["C", 0.5, 0.3333, 0.2421], ["C", 0.6667, 0.6667, 0.2421], ["C", 0.8333, 0.0, 0.2421], ["C", 0.6667, 0.1667, 0.2421], ["C", 0.8333, 0.5, 0.2421], ["C", 0.0, 0.8333, 0.2421], ["C", 0.0, 0.3333, 0.2421], ["H", 0.1667, 0.6667, 0.2663], ["H", 0.3333, 0.0, 0.2663], ["H", 0.1667, 0.1667, 0.2663], ["H", 0.3333, 0.5, 0.2663], ["H", 0.5, 0.8333, 0.2663], ["H", 0.5, 0.3333, 0.2663], ["H", 0.6667, 0.6667, 0.2663], ["H", 0.8333, 0.0, 0.2663], ["H", 0.6667, 0.1667, 0.2663], ["H", 0.8333, 0.5, 0.2663], ["H", 0.0, 0.8333, 0.2663], ["H", 0.0, 0.3333, 0.2663], ["Zr", 0.2899, 0.8219, 0.6866], ["O", 0.6877, 0.5032, 0.7134], ["Lu", 0.9595, 0.0259, 0.8091], ["O", 0.8, 0.9661, 0.91], ["O", 0.7244, 0.3858, 0.8475], ["O", 0.4967, 0.0889, 0.9046], ["Lu", 0.4625, 0.5061, 0.8132], ["O", 0.3222, 0.6704, 0.9601], ["O", 0.2792, 0.8236, 0.7702], ["O", 0.5275, 0.2361, 0.7838], ["Lu", 0.0928, 0.8462, 0.7662], ["Zr", 0.5511, 0.2806, 0.8753], ["O", 0.32, 0.4724, 0.7758], ["O", 0.8172, 0.1565, 0.9612], ["Lu", 0.3967, 0.3748, 0.9339], ["Lu", 0.6363, 0.1124, 0.6905], ["O", 0.4824, 0.6589, 0.7263], ["O", 0.2783, 0.4999, 0.8435], ["O", 0.9154, 0.6465, 0.7501], ["Zr", 0.5272, 0.3489, 0.6896], ["O", 0.2226, 0.9501, 0.8426], ["Lu", 0.8258, 0.5763, 0.8146], ["O", 0.683, 0.3463, 0.9618], ["Lu", 0.6998, 0.6994, 0.7443], ["O", 0.1653, 0.3357, 0.9592], ["O", 0.0144, 0.1386, 0.7122], ["Lu", 0.6958, 0.2146, 0.8139], ["O", 0.0079, 0.9968, 0.9621], ["O", 0.4397, 0.3323, 0.843], ["O", 0.3491, 0.473, 0.8987], ["Lu", 0.08, 0.5108, 0.8632], ["O", 0.6504, 0.5564, 0.7839], ["O", 0.0396, 0.2902, 0.882], ["O", 0.6066, 0.4301, 0.907], ["O", 0.7096, 0.9877, 0.7128], ["O", 0.2327, 0.0897, 0.7638], ["O", 0.8477, 0.789, 0.7055], ["Zr", 0.4384, 0.6521, 0.8755], ["O", 0.34, 0.1935, 0.9644], ["O", 0.6729, 0.8484, 0.9611], ["Lu", 0.8301, 0.9463, 0.6828], ["O", 0.8874, 0.7453, 0.9044], ["O", 0.3308, 0.6729, 0.6575], ["O", 0.5053, 0.1067, 0.842], ["O", 0.3409, 0.1716, 0.6577], ["O", 0.6552, 0.8185, 0.6548], ["Lu", 0.9506, 0.6673, 0.7039], ["O", 0.9916, 0.5049, 0.9069], ["O", 0.0105, 0.2042, 0.7733], ["O", 0.538, 0.2091, 0.7183], ["O", 0.8278, 0.2885, 0.7209], ["Zr", 0.8613, 0.0981, 0.8735], ["O", 0.9841, 0.4933, 0.6591], ["Lu", 0.3394, 0.1366, 0.814], ["Zr", 0.8465, 0.8475, 0.938], ["O", 0.9827, 0.0043, 0.8599], ["O", 0.526, 0.5282, 0.9642], ["O", 0.189, 0.8701, 0.9006], ["Lu", 0.8045, 0.5146, 0.9306], ["O", 0.2647, 0.6888, 0.8808], ["O", 0.5731, 0.6799, 0.8426], ["Lu", 0.982, 0.3226, 0.9333], ["O", 0.6515, 0.3123, 0.6576], ["Lu", 0.315, 0.0376, 0.9336], ["Zr", 0.2027, 0.2831, 0.7545], ["Zr", 0.6367, 0.017, 0.9279], ["O", 0.0191, 0.0073, 0.655], ["O", 0.1799, 0.1982, 0.8179], ["O", 0.1847, 0.4269, 0.7243], ["O", 0.8312, 0.1597, 0.6584], ["Lu", 0.0072, 0.3438, 0.6918], ["O", 0.999, 0.5069, 0.9619], ["O", 0.165, 0.6432, 0.7098], ["O", 0.1722, 0.8416, 0.962], ["O", 0.4775, 0.9829, 0.6558], ["O", 0.6578, 0.0986, 0.7693], ["O", 0.9687, 0.825, 0.8075], ["O", 0.1534, 0.8906, 0.7121], ["Lu", 0.2317, 0.2862, 0.8649], ["O", 0.1724, 0.3495, 0.6583], ["O", 0.8136, 0.9132, 0.7666], ["O", 0.8134, 0.1024, 0.8303], ["Lu", 0.3774, 0.9256, 0.871], ["O", 0.3383, 0.3084, 0.7103], ["Zr", 0.8217, 0.0922, 0.7491], ["Lu", 0.3576, 0.5247, 0.6894], ["Lu", 0.7178, 0.38, 0.7519], ["O", 0.9987, 0.6485, 0.8485], ["O", 0.4903, 0.004, 0.9611], ["Lu", 0.1746, 0.6847, 0.9314], ["O", 0.833, 0.6753, 0.9638], ["O", 0.8432, 0.4143, 0.7913], ["O", 0.7754, 0.1918, 0.9028], ["O", 0.1495, 0.8278, 0.655], ["O", 0.5004, 0.4909, 0.6575], ["O", 0.3215, 0.1966, 0.898], ["Lu", 0.2956, 0.6388, 0.7498], ["Lu", 0.1711, 0.0864, 0.6928], ["O", 0.5372, 0.8698, 0.892], ["Zr", 0.0387, 0.8389, 0.8662], ["Lu", 0.4389, 0.0425, 0.7543], ["O", 0.4456, 0.9315, 0.7147]]}, "structure_after_r2scan": {"lattice_angstrom": [[9.228, 5.328, 0.0], [-9.228, 5.328, 0.0], [0.0, 0.0, 44.211]], "sites_fractional": [["Si", 0.9989, 0.4984, 0.6236], ["Si", 0.1639, 0.8289, 0.6194], ["Si", 0.0041, 0.0025, 0.6186], ["Si", 0.1678, 0.3352, 0.6217], ["Si", 0.335, 0.6671, 0.6196], ["Si", 0.3336, 0.1641, 0.6209], ["Si", 0.4981, 0.4945, 0.621], ["Si", 0.6625, 0.8305, 0.6191], ["Si", 0.4956, 0.9946, 0.6194], ["Si", 0.6617, 0.3248, 0.6213], ["Si", 0.8309, 0.6647, 0.6118], ["Si", 0.8336, 0.1635, 0.6215], ["C", 0.1641, 0.6624, 0.6064], ["C", 0.3299, 0.9972, 0.6056], ["C", 0.1696, 0.1694, 0.606], ["C", 0.3347, 0.4994, 0.6064], ["C", 0.4986, 0.8317, 0.6045], ["C", 0.4999, 0.3305, 0.6062], ["C", 0.663, 0.6623, 0.6054], ["C", 0.8337, 0.9983, 0.6059], ["C", 0.6663, 0.1629, 0.6065], ["C", 0.8312, 0.496, 0.6075], ["C", 0.999, 0.8319, 0.6049], ["C", 0.999, 0.3328, 0.6075], ["Si", 0.1664, 0.6652, 0.5635], ["Si", 0.3329, 0.9995, 0.5631], ["Si", 0.1676, 0.1682, 0.5633], ["Si", 0.3332, 0.4993, 0.5635], ["Si", 0.4996, 0.8334, 0.5626], ["Si", 0.4993, 0.3322, 0.5634], ["Si", 0.6651, 0.6656, 0.5621], ["Si", 0.8334, 0.0007, 0.5632], ["Si", 0.6664, 0.1656, 0.5635], ["Si", 0.833, 0.4985, 0.5627], ["Si", 0.0003, 0.8337, 0.5618], ["Si", 0.0003, 0.3336, 0.564], ["C", 0.1667, 0.5, 0.5488], ["C", 0.3333, 0.8333, 0.5488], ["C", 0.1667, 1.0, 0.5488], ["C", 0.3333, 0.3333, 0.5488], ["C", 0.5, 0.6667, 0.5488], ["C", 0.5, 0.1667, 0.5488], ["C", 0.6667, 0.5, 0.5488], ["C", 0.8333, 0.8333, 0.5488], ["C", 0.6667, 1.0, 0.5488], ["C", 0.8333, 0.3333, 0.5488], ["C", 0.0, 0.6667, 0.5488], ["C", 0.0, 0.1667, 0.5488], ["Si", 0.1667, 0.5, 0.506], ["Si", 0.3333, 0.8333, 0.506], ["Si", 0.1667, 1.0, 0.506], ["Si", 0.3333, 0.3333, 0.506], ["Si", 0.5, 0.6667, 0.506], ["Si", 0.5, 0.1667, 0.506], ["Si", 0.6667, 0.5, 0.506], ["Si", 0.8333, 0.8333, 0.506], ["Si", 0.6667, 1.0, 0.506], ["Si", 0.8333, 0.3333, 0.506], ["Si", 0.0, 0.6667, 0.506], ["Si", 0.0, 0.1667, 0.506], ["C", 0.1667, 0.6667, 0.4917], ["C", 0.3333, 0.0, 0.4917], ["C", 0.1667, 0.1667, 0.4917], ["C", 0.3333, 0.5, 0.4917], ["C", 0.5, 0.8333, 0.4917], ["C", 0.5, 0.3333, 0.4917], ["C", 0.6667, 0.6667, 0.4917], ["C", 0.8333, 0.0, 0.4917], ["C", 0.6667, 0.1667, 0.4917], ["C", 0.8333, 0.5, 0.4917], ["C", 0.0, 0.8333, 0.4917], ["C", 0.0, 0.3333, 0.4917], ["Si", 0.1667, 0.6667, 0.449], ["Si", 0.3333, 0.0, 0.449], ["Si", 0.1667, 0.1667, 0.449], ["Si", 0.3333, 0.5, 0.449], ["Si", 0.5, 0.8333, 0.449], ["Si", 0.5, 0.3333, 0.449], ["Si", 0.6667, 0.6667, 0.449], ["Si", 0.8333, 0.0, 0.449], ["Si", 0.6667, 0.1667, 0.449], ["Si", 0.8333, 0.5, 0.449], ["Si", 0.0, 0.8333, 0.449], ["Si", 0.0, 0.3333, 0.449], ["C", 1.0, 0.5, 0.4349], ["C", 0.1667, 0.8333, 0.4349], ["C", 0.0, 0.0, 0.4349], ["C", 0.1667, 0.3333, 0.4349], ["C", 0.3333, 0.6667, 0.4349], ["C", 0.3333, 0.1667, 0.4349], ["C", 0.5, 0.5, 0.4349], ["C", 0.6667, 0.8333, 0.4349], ["C", 0.5, 1.0, 0.4349], ["C", 0.6667, 0.3333, 0.4349], ["C", 0.8333, 0.6667, 0.4349], ["C", 0.8333, 0.1667, 0.4349], ["Si", 1.0, 0.5, 0.392], ["Si", 0.1667, 0.8333, 0.392], ["Si", 0.0, 0.0, 0.392], ["Si", 0.1667, 0.3333, 0.392], ["Si", 0.3333, 0.6667, 0.392], ["Si", 0.3333, 0.1667, 0.392], ["Si", 0.5, 0.5, 0.392], ["Si", 0.6667, 0.8333, 0.392], ["Si", 0.5, 1.0, 0.392], ["Si", 0.6667, 0.3333, 0.392], ["Si", 0.8333, 0.6667, 0.392], ["Si", 0.8333, 0.1667, 0.392], ["C", 0.1667, 0.6667, 0.3778], ["C", 0.3333, 0.0, 0.3778], ["C", 0.1667, 0.1667, 0.3778], ["C", 0.3333, 0.5, 0.3778], ["C", 0.5, 0.8333, 0.3778], ["C", 0.5, 0.3333, 0.3778], ["C", 0.6667, 0.6667, 0.3778], ["C", 0.8333, 0.0, 0.3778], ["C", 0.6667, 0.1667, 0.3778], ["C", 0.8333, 0.5, 0.3778], ["C", 0.0, 0.8333, 0.3778], ["C", 0.0, 0.3333, 0.3778], ["H", 0.1667, 0.6667, 0.3536], ["H", 0.3333, 0.0, 0.3536], ["H", 0.1667, 0.1667, 0.3536], ["H", 0.3333, 0.5, 0.3536], ["H", 0.5, 0.8333, 0.3536], ["H", 0.5, 0.3333, 0.3536], ["H", 0.6667, 0.6667, 0.3536], ["H", 0.8333, 0.0, 0.3536], ["H", 0.6667, 0.1667, 0.3536], ["H", 0.8333, 0.5, 0.3536], ["H", 0.0, 0.8333, 0.3536], ["H", 0.0, 0.3333, 0.3536], ["Si", 0.0001, 0.5005, 0.0003], ["Si", 0.1673, 0.8331, 0.9997], ["Si", 0.0041, 0.0022, 0.0007], ["Si", 0.1668, 0.3344, 0.9984], ["Si", 0.3338, 0.6666, 0.9983], ["Si", 0.3357, 0.173, 0.0011], ["Si", 0.502, 0.5074, 0.0007], ["Si", 0.6679, 0.8352, 0.9994], ["Si", 0.4999, 0.0003, 0.9993], ["Si", 0.6655, 0.3375, 0.9987], ["Si", 0.8325, 0.6663, 0.0022], ["Si", 0.8299, 0.1654, 0.9994], ["C", 0.1672, 0.6671, 0.0138], ["C", 0.3339, 0.0019, 0.0134], ["C", 0.1675, 0.1692, 0.0142], ["C", 0.3316, 0.5008, 0.0138], ["C", 0.5008, 0.8342, 0.0131], ["C", 0.5018, 0.3381, 0.0146], ["C", 0.6689, 0.6714, 0.0151], ["C", 0.8349, 0.0017, 0.0137], ["C", 0.6652, 0.1685, 0.0131], ["C", 0.8337, 0.5, 0.0144], ["C", 0.0016, 0.834, 0.0144], ["C", 0.9983, 0.3325, 0.0133], ["Si", 0.1667, 0.6665, 0.0566], ["Si", 0.3335, 0.0001, 0.0566], ["Si", 0.1667, 0.1675, 0.0568], ["Si", 0.3324, 0.4998, 0.0564], ["Si", 0.5001, 0.8331, 0.0563], ["Si", 0.5005, 0.3342, 0.0569], ["Si", 0.6669, 0.6678, 0.0572], ["Si", 0.8335, 0.0002, 0.0566], ["Si", 0.6662, 0.1671, 0.0563], ["Si", 0.8332, 0.4995, 0.057], ["Si", 0.0005, 0.8334, 0.057], ["Si", 0.9997, 0.333, 0.0564], ["C", 0.1667, 0.5, 0.0711], ["C", 0.3333, 0.8333, 0.0711], ["C", 0.1667, 1.0, 0.0711], ["C", 0.3333, 0.3333, 0.0711], ["C", 0.5, 0.6667, 0.0711], ["C", 0.5, 0.1667, 0.0711], ["C", 0.6667, 0.5, 0.0711], ["C", 0.8333, 0.8333, 0.0711], ["C", 0.6667, 1.0, 0.0711], ["C", 0.8333, 0.3333, 0.0711], ["C", 0.0, 0.6667, 0.0711], ["C", 0.0, 0.1667, 0.0711], ["Si", 0.1667, 0.5, 0.1139], ["Si", 0.3333, 0.8333, 0.1139], ["Si", 0.1667, 1.0, 0.1139], ["Si", 0.3333, 0.3333, 0.1139], ["Si", 0.5, 0.6667, 0.1139], ["Si", 0.5, 0.1667, 0.1139], ["Si", 0.6667, 0.5, 0.1139], ["Si", 0.8333, 0.8333, 0.1139], ["Si", 0.6667, 1.0, 0.1139], ["Si", 0.8333, 0.3333, 0.1139], ["Si", 0.0, 0.6667, 0.1139], ["Si", 0.0, 0.1667, 0.1139], ["C", 0.1667, 0.6667, 0.1282], ["C", 0.3333, 0.0, 0.1282], ["C", 0.1667, 0.1667, 0.1282], ["C", 0.3333, 0.5, 0.1282], ["C", 0.5, 0.8333, 0.1282], ["C", 0.5, 0.3333, 0.1282], ["C", 0.6667, 0.6667, 0.1282], ["C", 0.8333, 0.0, 0.1282], ["C", 0.6667, 0.1667, 0.1282], ["C", 0.8333, 0.5, 0.1282], ["C", 0.0, 0.8333, 0.1282], ["C", 0.0, 0.3333, 0.1282], ["Si", 0.1667, 0.6667, 0.1709], ["Si", 0.3333, 0.0, 0.1709], ["Si", 0.1667, 0.1667, 0.1709], ["Si", 0.3333, 0.5, 0.1709], ["Si", 0.5, 0.8333, 0.1709], ["Si", 0.5, 0.3333, 0.1709], ["Si", 0.6667, 0.6667, 0.1709], ["Si", 0.8333, 0.0, 0.1709], ["Si", 0.6667, 0.1667, 0.1709], ["Si", 0.8333, 0.5, 0.1709], ["Si", 0.0, 0.8333, 0.1709], ["Si", 0.0, 0.3333, 0.1709], ["C", 1.0, 0.5, 0.185], ["C", 0.1667, 0.8333, 0.185], ["C", 0.0, 0.0, 0.185], ["C", 0.1667, 0.3333, 0.185], ["C", 0.3333, 0.6667, 0.185], ["C", 0.3333, 0.1667, 0.185], ["C", 0.5, 0.5, 0.185], ["C", 0.6667, 0.8333, 0.185], ["C", 0.5, 1.0, 0.185], ["C", 0.6667, 0.3333, 0.185], ["C", 0.8333, 0.6667, 0.185], ["C", 0.8333, 0.1667, 0.185], ["Si", 1.0, 0.5, 0.2278], ["Si", 0.1667, 0.8333, 0.2278], ["Si", 0.0, 0.0, 0.2278], ["Si", 0.1667, 0.3333, 0.2278], ["Si", 0.3333, 0.6667, 0.2278], ["Si", 0.3333, 0.1667, 0.2278], ["Si", 0.5, 0.5, 0.2278], ["Si", 0.6667, 0.8333, 0.2278], ["Si", 0.5, 1.0, 0.2278], ["Si", 0.6667, 0.3333, 0.2278], ["Si", 0.8333, 0.6667, 0.2278], ["Si", 0.8333, 0.1667, 0.2278], ["C", 0.1667, 0.6667, 0.2421], ["C", 0.3333, 0.0, 0.2421], ["C", 0.1667, 0.1667, 0.2421], ["C", 0.3333, 0.5, 0.2421], ["C", 0.5, 0.8333, 0.2421], ["C", 0.5, 0.3333, 0.2421], ["C", 0.6667, 0.6667, 0.2421], ["C", 0.8333, 0.0, 0.2421], ["C", 0.6667, 0.1667, 0.2421], ["C", 0.8333, 0.5, 0.2421], ["C", 0.0, 0.8333, 0.2421], ["C", 0.0, 0.3333, 0.2421], ["H", 0.1667, 0.6667, 0.2663], ["H", 0.3333, 0.0, 0.2663], ["H", 0.1667, 0.1667, 0.2663], ["H", 0.3333, 0.5, 0.2663], ["H", 0.5, 0.8333, 0.2663], ["H", 0.5, 0.3333, 0.2663], ["H", 0.6667, 0.6667, 0.2663], ["H", 0.8333, 0.0, 0.2663], ["H", 0.6667, 0.1667, 0.2663], ["H", 0.8333, 0.5, 0.2663], ["H", 0.0, 0.8333, 0.2663], ["H", 0.0, 0.3333, 0.2663], ["Zr", 0.3045, 0.821, 0.6857], ["O", 0.6826, 0.4958, 0.7136], ["Lu", 0.9716, 0.0045, 0.8096], ["O", 0.8219, 0.9671, 0.9119], ["O", 0.7474, 0.3659, 0.8467], ["O", 0.5103, 0.0689, 0.905], ["Lu", 0.4776, 0.4846, 0.8131], ["O", 0.3293, 0.6698, 0.9617], ["O", 0.2883, 0.8073, 0.7702], ["O", 0.5411, 0.2206, 0.7847], ["Lu", 0.1009, 0.8258, 0.7644], ["Zr", 0.5766, 0.2594, 0.8743], ["O", 0.3269, 0.4506, 0.7768], ["O", 0.817, 0.1567, 0.9617], ["Lu", 0.4656, 0.3702, 0.9342], ["Lu", 0.6448, 0.1104, 0.6911], ["O", 0.4877, 0.6427, 0.7273], ["O", 0.2974, 0.484, 0.8451], ["O", 0.9311, 0.6248, 0.7456], ["Zr", 0.5235, 0.3399, 0.69], ["O", 0.2366, 0.9301, 0.8439], ["Lu", 0.8393, 0.5589, 0.8151], ["O", 0.6655, 0.3532, 0.9618], ["Lu", 0.7035, 0.6837, 0.7428], ["O", 0.1562, 0.3282, 0.9615], ["O", 0.0174, 0.1245, 0.7129], ["Lu", 0.7103, 0.1965, 0.8125], ["O", 0.0084, 0.9924, 0.9633], ["O", 0.4607, 0.3154, 0.8432], ["O", 0.3961, 0.4651, 0.9003], ["Lu", 0.0945, 0.4936, 0.8635], ["O", 0.6658, 0.5398, 0.7823], ["O", 0.0596, 0.2731, 0.8837], ["O", 0.6466, 0.4191, 0.9042], ["O", 0.7146, 0.9788, 0.713], ["O", 0.2399, 0.0723, 0.7657], ["O", 0.8557, 0.7792, 0.7035], ["Zr", 0.4579, 0.6351, 0.8755], ["O", 0.3417, 0.1844, 0.9641], ["O", 0.6821, 0.8468, 0.9615], ["Lu", 0.8306, 0.9366, 0.6823], ["O", 0.9096, 0.7343, 0.9071], ["O", 0.3397, 0.6744, 0.6566], ["O", 0.523, 0.0863, 0.8421], ["O", 0.341, 0.1669, 0.658], ["O", 0.6545, 0.8157, 0.6549], ["Lu", 0.9613, 0.6611, 0.6995], ["O", 0.0082, 0.4902, 0.9072], ["O", 0.0201, 0.182, 0.7746], ["O", 0.5445, 0.2049, 0.7189], ["O", 0.8323, 0.276, 0.7218], ["Zr", 0.8769, 0.0849, 0.8734], ["O", 0.9847, 0.4952, 0.6606], ["Lu", 0.3483, 0.1157, 0.8152], ["Zr", 0.8571, 0.8398, 0.939], ["O", 0.9759, 0.966, 0.8604], ["O", 0.5129, 0.5283, 0.9648], ["O", 0.2058, 0.8559, 0.9014], ["Lu", 0.8325, 0.5158, 0.9312], ["O", 0.279, 0.6678, 0.8826], ["O", 0.5927, 0.6556, 0.8426], ["Lu", 0.9906, 0.3054, 0.9329], ["O", 0.6532, 0.3096, 0.6583], ["Lu", 0.3282, 0.0256, 0.9344], ["Zr", 0.2088, 0.2659, 0.7537], ["Zr", 0.6488, 0.0045, 0.9283], ["O", 0.0203, 0.0039, 0.655], ["O", 0.1879, 0.1716, 0.8232], ["O", 0.1835, 0.4098, 0.7261], ["O", 0.8354, 0.1565, 0.659], ["Lu", 0.0093, 0.3338, 0.6926], ["O", 0.9981, 0.4987, 0.9624], ["O", 0.2028, 0.6343, 0.7078], ["O", 0.1732, 0.8328, 0.9622], ["O", 0.4824, 0.9829, 0.656], ["O", 0.6613, 0.0669, 0.7704], ["O", 0.9809, 0.802, 0.8059], ["O", 0.1611, 0.8759, 0.7124], ["Lu", 0.2591, 0.278, 0.868], ["O", 0.1737, 0.3486, 0.6587], ["O", 0.8216, 0.8941, 0.7662], ["O", 0.8312, 0.0907, 0.83], ["Lu", 0.3921, 0.9048, 0.8717], ["O", 0.3336, 0.2883, 0.7113], ["Zr", 0.8306, 0.0736, 0.7495], ["Lu", 0.3533, 0.5248, 0.6891], ["Lu", 0.7287, 0.3801, 0.7514], ["O", 0.0092, 0.6303, 0.8499], ["O", 0.4989, 0.9991, 0.9615], ["Lu", 0.1849, 0.6735, 0.932], ["O", 0.8309, 0.666, 0.9647], ["O", 0.8559, 0.4019, 0.7903], ["O", 0.7848, 0.1773, 0.9009], ["O", 0.1494, 0.8223, 0.6561], ["O", 0.4984, 0.4875, 0.6583], ["O", 0.3498, 0.1865, 0.8992], ["Lu", 0.3029, 0.6204, 0.7511], ["Lu", 0.1708, 0.0698, 0.6923], ["O", 0.554, 0.8501, 0.8929], ["Zr", 0.0518, 0.8211, 0.8675], ["Lu", 0.4498, 0.0309, 0.7548], ["O", 0.4564, 0.9294, 0.7142]]}, "definitions": "The barrier for holes is the channel's valence edge less the insulator's, and that for electrons is the insulator's conduction edge less the channel's. By our own rule, the glass's valence edge passes over one filled level for every 20 anions, which in oxides usually puts it 0.2 to 0.7 eV under the highest, and with nitrogen can put it further. Its conduction edge passes over up to as many empty levels that are spread over fewer than ten atoms.", "run_times": ["r²SCAN and HSE06 on the channel's crystal (8 atoms): 8 s on 16 vCPUs (Intel Xeon).", "melt, quench and vibrations of the glass with PET-MAD, 6 runs (98 atoms): 1,719 to 1,880 s each on 4 vCPUs (AMD EPYC).", "r²SCAN relaxation of the glass in the DFT code, 6 runs (98 atoms): 248 to 1,108 s each on 16 vCPUs (AMD EPYC, Intel Xeon).", "levels of the glass in the DFT code, once with HSE06 and twice with dielectric-dependent PBE0, 6 runs (98 atoms): 368 to 1,515 s each on 16 vCPUs (AMD EPYC, Intel Xeon).", "melt and quench of the insulator on the channel with PET-MAD, 10 runs (270 atoms): 746 to 1,588 s each on 16 vCPUs (AMD EPYC, Intel Xeon).", "r²SCAN relaxation of the stack in the DFT code, 10 runs (366 atoms): 353 to 1,297 s each on 16 vCPUs (Intel Xeon)."]}